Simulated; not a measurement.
{"formula": "NaCrZr2F11", "space_group": "C2/m", "property": "Bader charges", "method": {"name": "r²SCAN+U (U = 1 eV on Cr), with Bader's analysis of the density", "program": "our DFT code", "known_error": "In our tests on over 100 crystals, our DFT code's and VASP's mean charges of an element differed by 0.01 e in the median, and by about 0.3 e at most, in perchlorates, where our DFT code's match a calculation with all the electrons."}, "notes": ["A Bader charge is not an oxidation state: in a salt it's usually smaller, and in an alloy it also counts how the atoms share the space.", "Our own script averages the atoms' charges, and gives any maximum of the density on a bond between two like atoms of a non-metal or metalloid to those atoms.", "The remaining notes are on the crystal's structure and ground state.", "In our tests on five chlorides and bromides, the gap in r²SCAN with a U was up to 1.5 eV too narrow. We have tested no fluoride, whose gap may be several eV too narrow.", "r²SCAN+U can choose the wrong magnetic order, or give one to a crystal that really has none."], "caution": "The crystal's structure or ground state is in some doubt; see the notes after the results.", "structure": {"cell": {"a": 9.12, "b": 6.821, "c": 7.86, "beta": 116.66}, "sites": [["Na", "2a", 0, 0, 0], ["Cr", "2c", 0, 0, 0.5], ["Zr", "4i", 0.4929, 0, 0.7653], ["F", "2d", 0, 0.5, 0.5], ["F", "4g", 0, 0.3307, 0], ["F", "4i", 0.2413, 0, 0.6529], ["F", "4i", 0.2679, 0, 0.1078], ["F", "8j", 0.0245, 0.2113, 0.3096]], "relaxed_in": "r²SCAN+U (U = 1 eV on Cr)", "starting_structure": "a calculated one from the Open Quantum Materials Database"}, "values": {"mean_charges_e": {"Na": 0.92, "Cr": 1.67, "Zr": 2.9, "F": -0.76}, "mean_basin_volumes_Å3": {"Na": 8.6, "Cr": 10.3, "Zr": 9.5, "F": 16.0}}, "ground_state": {"method": "r²SCAN+U", "program": "our DFT code", "energy_above_hull_meV_per_atom": 14, "magnetic_order": "antiferromagnetic"}, "notes_on_the_results": {"notes": ["The remaining notes are on the crystal's structure and ground state.", "The lowest calculated mixture of competing phases rests on the fitted energy of Cr, with which that metal's compounds are usually off by 0.1 eV for each of its atoms, and seldom by over 0.3. Alloys and other metal-rich compounds of Cr are left out in r²SCAN+U, and one of them might lower the mixture."]}, "run_times": {"this_property": ["Our DFT code, r²SCAN+U single point with Bader charges (30 atoms, 96 k-points, spin-polarised): 92 s on 16 vCPUs (AMD EPYC)."]}}